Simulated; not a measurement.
{"formula": "Ni3(PO4)2", "space_group": "P2_1/c", "property": "surface energy and band edges", "of": {"face": "(1 0 1)", "termination": "2 O, with P at 0.65 Å beneath it as cut"}, "method": {"name": "r²SCAN+U (U = 2.4 eV on Ni) on a slab, with HSE06 for the band edges that are marked so", "program": "dft", "known_error": "Magnets with a gap are untested, and on ten faces of other crystals ionisation energies were on average 0.8 eV too low in r²SCAN and 0.4 eV off in HSE06, and up to 1.7 and 1.1 too low. No slab in those tests had a U."}, "notes": ["The slab was started in the crystal's magnetic order, and no other was tried at the face.", "The band edges are the crystal's own, and leave out the face's states in the gap.", "The moments are sizes, for each element's outermost atoms, however deep those lie. Each is within a sphere whose radius is about 0.4 of its atom's shortest bond, so a change in that bond at the face changes the value by that alone.", "The cut isn't flat, but goes round some atoms.", "The cut breaks 10.8 Ni–O (2.01 to 2.09 Å) bonds per nm², for the two new faces together.", "With a U, the d or f electrons at a face may have several states, and no other was sought.", "The slab is bare and stoichiometric. A learned potential (PET-OMat) chose its cut and starting positions, from which r²SCAN+U relaxed it, with its middle held. A reconstruction may have been missed.", "The remaining notes are on the crystal's structure and ground state.", "In our tests on oxides of divalent Mn or Ni, the gap in r²SCAN with a U was mostly too narrow, by up to 1.8 eV.", "r²SCAN+U can choose the wrong magnetic order, or give one to a crystal that really has none."], "caution": "The crystal's structure or ground state is in some doubt; see the notes after the results.", "values": {"surface_energy_J_per_m2": 0.78, "ionisation_energy_eV": 8.45, "electron_affinity_eV": 4.53, "ionisation_energy_hse06_eV": 9.18, "electron_affinity_hse06_eV": 4.04, "gap_at_face_eV": 2.25, "filled_surface_states_above_valence_top_eV": 0.98, "empty_surface_states_below_conduction_bottom_eV": 0.68, "tensile_surface_stress_averaged_over_directions_N_per_m": -0.2, "outer_atoms_move_out_from_slab_middle_A": {"O": {"least": -0.16, "greatest": 0.05}}, "moment_within_spheres_of_topmost_atoms_μB": {"Ni": 1.63}, "their_moment_within_spheres_in_the_crystal_μB": {"Ni": 1.72}}, "structure": {"cell": {"a": 5.833, "b": 4.705, "c": 10.119, "beta": 91.07}, "sites": [["Ni", "2a", 0, 0, 0], ["Ni", "4e", 0.2575, 0.0133, 0.7261], ["P", "4e", 0.249, 0.578, 0.9052], ["O", "4e", 0.0341, 0.7345, 0.838], ["O", "4e", 0.2325, 0.2452, 0.3986], ["O", "4e", 0.2437, 0.6922, 0.0478], ["O", "4e", 0.4489, 0.7003, 0.8269]], "relaxed_in": "r²SCAN+U (U = 2.4 eV on Ni)", "starting_structure": "a measured one from the Crystallography Open Database", "slab": {"atoms": 104, "thickness_A": 20.0, "surface_cell": {"a": 4.71, "b": 11.77, "gamma": 90.0}}}, "ground_state": {"method": "r²SCAN+U", "program": "dft", "energy_above_hull_meV_per_atom": 0, "magnetic_order": "ferrimagnetic", "kind_of_order_is_decided_in_this_method": false}, "notes_on_the_results": {"notes": ["The remaining notes are on the crystal's structure and ground state.", "The magnetic order is undecided, since the lowest states are too close to rank with confidence.", "The gap depends on the order: in r²SCAN+U and on the same k-points, another state, with opposed spins and no net moment, has a gap that is 0.06 eV wider."]}, "run_times": {"this_property": ["The learned potential PET-OMat, first guess at the structure, which DFT may not use (26 atoms): 10 s on 4 vCPUs (AMD EPYC).", "The learned potential PET-OMat, screening and relaxations of candidate slabs, 4 runs: from 1.8 min (at most 96 atoms, 1 face) to 7.2 min (at most 96 atoms, 12 faces) on 16 vCPUs (AMD EPYC), summing to 18 min.", "r²SCAN+U relaxation in a fixed cell (52 atoms, 8 k-points, spin-polarised, cell with vacuum, 5 steps): 3.1 min on 4 vCPUs (Intel Xeon 6975P-C).", "r²SCAN+U relaxation in a fixed cell (78 atoms, 8 k-points, spin-polarised, cell with vacuum, 5 steps): 7 s on one H100 GPU.", "r²SCAN+U single point, 4 runs (spin-polarised): from 35 s (26 atoms, 50 k-points) to 5.7 min (78 atoms, 10 k-points, cell with vacuum) on 4 vCPUs, summing to 9.4 min.", "r²SCAN+U relaxation in a fixed cell, 4 runs (spin-polarised, cell with vacuum): from 63 s (52 atoms, 12 k-points, 5 steps) to 2.8 min (104 atoms, 8 k-points, 6 steps) on 16 vCPUs (AMD EPYC), summing to 6.6 min.", "r²SCAN+U single point, 8 runs (spin-polarised): from 18 s (26 atoms, 60 k-points) to 2.7 min (78 atoms, 20 k-points, cell with vacuum) on 16 vCPUs (AMD EPYC), summing to 9.4 min.", "r²SCAN+U single point with band energies, 3 runs (spin-polarised, cell with vacuum): from 2.6 min (78 atoms, 10 k-points, bands at 18 k-points) to 4.7 min (104 atoms, 10 k-points, bands at 22 k-points) on 16 vCPUs (AMD EPYC), summing to 12 min.", "r²SCAN+U single point with band energies, 2 runs (26 atoms, bands at 1 k-point, spin-polarised): 33 s (24 k-points) and 46 s (30 k-points) on 4 vCPUs (AMD EPYC).", "HSE06 single point with band energies (26 atoms, 24 k-points, bands at 2 k-points, spin-polarised): 1.8 min on 16 vCPUs (AMD EPYC).", "HSE06 single point, 3 runs (spin-polarised, cell with vacuum): from 2.8 min (52 atoms, 6 k-points) to 7.5 min (78 atoms, 6 k-points) on 16 vCPUs (AMD EPYC), summing to 14 min.", "Together these used 17 vCPU-hours and 7 s of an H100.", "These runs were for 3 cuts of its faces together."]}}